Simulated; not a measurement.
{"formula": "Na2Pt(OH)6", "space_group": "P-3", "property": "dielectric response", "method": {"name": "r²SCAN perturbation theory for the field, and r²SCAN+rVV10 finite displacements for the vibrations, at 0 K", "program": "dft", "known_error": "In our tests against measurements, in r²SCAN, electronic permittivities under 5, in transition metals' compounds, were typically 10% off (4 crystals), and static ones under 20 were 4% off (85, mostly measured at room temperature), but no tested crystal was molecular or hydrogen-bonded."}, "notes": ["Harmonic stretches of bonds to H lie several per cent above the real ones.", "Any group that turns in the real crystal, and would add to the static permittivity, is held here in one orientation.", "The indices and the reflectance, at normal incidence, hold well below the gap and above the vibrations, and the polarisability is by Clausius and Mossotti's relation. A single permittivity is a mean over directions, and the single index and the reflectance follow from the mean electronic permittivity. The principal indices are listed lowest first, and the birefringence is their spread.", "Tensors have x along a and y in the plane of a and b, and a Born tensor is that of the atom at its site's listed position, with a row for each direction of the field.", "The listed frequencies are harmonic, at Γ and transverse, with each degenerate set given once. Stability away from Γ wasn't calculated.", "The values leave out spin–orbit coupling.", "The remaining notes are on the crystal's structure and ground state.", "In our tests on compounds of Rh, Ir, Pd, Pt or Au with oxygen or a halogen, the gap in r²SCAN+rVV10 was typically 30 to 50% narrower than HSE06's, which may itself be too wide."], "values": {"static_permittivity": 5.87, "electronic_permittivity": 3.02, "ionic_permittivity": 2.85, "refractive_index": 1.74, "principal_refractive_indices": [1.689, 1.689, 1.833], "birefringence": 0.145, "reflectance_below_the_gap": 0.073, "electronic_polarisability_Å3_per_formula_unit": 12.5, "static_permittivity_tensor": [[5.06, 0, 0], [0, 5.06, 0], [0, 0, 7.49]], "electronic_permittivity_tensor": [[2.85, 0, 0], [0, 2.85, 0], [0, 0, 3.36]], "born_charges_e": [{"site": "Na", "mean": 1.08, "tensor": [[1.21, 0.01, 0], [-0.01, 1.21, 0], [0, 0, 0.83]]}, {"site": "Pt", "mean": 2.38, "tensor": [[2.11, -0.18, 0], [0.18, 2.11, 0], [0, 0, 2.92]]}, {"site": "O", "mean": -1.25, "tensor": [[-0.76, 0.26, 0.23], [0.18, -1.35, -0.36], [0.2, -0.43, -1.64]]}, {"site": "H", "mean": 0.49, "tensor": [[0.28, 0.06, 0.1], [0.09, 0.32, -0.07], [0.32, -0.1, 0.88]]}], "infrared_active_frequencies_cm-1": [169, 200, 295, 309, 338, 376, 504, 510, 730, 741, 1111, 1199, 3492, 3538], "permittivity_that_each_adds": [0.42, 0.8, 0.27, 0.16, 0.0, 0.17, 0.3, 0.31, 0.15, 0.17, 0.03, 0.02, 0.01, 0.05], "other_optical_frequencies_cm-1": [114, 188, 226, 242, 329, 345, 534, 544, 682, 774, 1125, 1160, 3472, 3539], "highest_polar_longitudinal_frequency_cm-1": 3611}, "structure": {"cell": {"a": 5.758, "c": 4.545}, "sites": [["Na", "2d", "1/3", "2/3", -0.056], ["Pt", "1a", 0, 0, 0], ["O", "6g", 0.0216, 0.3025, 0.247], ["H", "6g", 0.1479, 0.3325, 0.4057]], "relaxed_in": "r²SCAN+rVV10", "starting_structure": "a measured one, of the deuterated compound, from the Crystallography Open Database"}, "ground_state": {"method": "r²SCAN+rVV10", "program": "dft", "energy_above_hull_meV_per_atom": 0, "magnetic_order": "none"}, "notes_on_the_results": {"notes": ["Of the 2.85 that the ions add to the mean permittivity, 0.80 comes from the vibration at 200 cm⁻¹ (kinetic energy 67% Na, 20% Pt and 12% O), 0.42 from that at 169 cm⁻¹ (75% Na and 19% Pt) and 0.31 from that at 510 cm⁻¹ (77% O and 18% Pt). The polar vibrations' mean frequency, weighted by what each adds and taken over inverse squares, is 255 cm⁻¹.", "The lowest optical vibration's kinetic energy is 48% Na and 48% O, and the highest one's 94% H.", "The structure's symmetry forbids piezoelectricity.", "The remaining notes are on the crystal's structure and ground state.", "Its volume ends 7% smaller than in the measured structure from which it began. The calculation leaves out thermal and zero-point expansion."]}, "run_times": {"this_property": ["r²SCAN+rVV10 finite-difference Γ-point phonons with their ground state (15 atoms, 80 k-points): 30 s on 16 vCPUs (AMD EPYC).", "r²SCAN DFPT permittivity and Born charges with their ground state (15 atoms, 80 k-points, further k-points of its own for the field's response): 9 s on 16 vCPUs (AMD EPYC).", "Together these used 10 vCPU-minutes."]}}